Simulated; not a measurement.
{"formula": "MgMo2O7", "space_group": "P2_1", "property": "infrared spectrum", "method": {"name": "r²SCAN, from the harmonic vibrations at Γ and the Born charges", "program": "dft", "known_error": "In our tests of r²SCAN on 200 measured infrared and Raman lines of 41 crystals, half of the frequencies were within 1.6% and nine in ten within 7%, soft ones worst, but no intensity was compared with a measurement."}, "notes": ["By symmetry, the optical modes are 29A + 28B, seen in both Raman and infrared spectra.", "Only a few kinds of bond are examined in naming a mode's motion, so it may also stretch others.", "The lines are at their harmonic, transverse frequencies, and a negative one is imaginary. Stability away from Γ wasn't calculated. Intensities are areas, averaged over directions and for a mole of the formula as it's written. A relative one has the largest as 100. Brackets give the direction of the field that is absorbed. Only the main shares of the kinetic energy are given.", "The remaining notes are on the crystal's structure and ground state.", "In a wide-gap oxide of Ti, V, Nb, Ta, Mo or W, the gap in r²SCAN is typically 0 to 15% below the measured edge of absorption, by our tests."], "caution": "Some of these results are doubtful; see the notes after them.", "structure": {"cell": {"a": 6.824, "b": 6.564, "c": 7.281, "beta": 102.82}, "sites": [["Mg", "2a", 0.03, 0, 0.1012], ["Mo", "2a", 0.0915, 0.4927, 0.3444], ["Mo", "2a", 0.4431, 0.4013, 0.7664], ["O", "2a", 0.0199, 0.3087, 0.1625], ["O", "2a", 0.0788, 0.7163, 0.2144], ["O", "2a", 0.0777, 1.0094, 0.5148], ["O", "2a", 0.2562, 0.4794, 0.8806], ["O", "2a", 0.3286, 0.0278, 0.1458], ["O", "2a", 0.342, 0.454, 0.5043], ["O", "2a", 0.4769, 0.1467, 0.7914]], "relaxed_in": "r²SCAN", "starting_structure": "a calculated one from the Alexandria database"}, "values": {"infrared_active_lines": 57, "strongest_line_cm-1": null, "as_calculated_for_the_unstable_structure": {"strongest_line_cm-1": 776, "its_intensity_km_per_mol": 1779, "total_intensity_km_per_mol": 6440, "highest_polar_longitudinal_frequency_cm-1": 1020, "lines": [{"frequency_cm-1": -28, "symmetry": "B (⊥ b)", "relative_intensity": 1, "raman_active": true, "kinetic_energy": "O 46%, Mo 43%", "motion": "turns Mo₂O₇ groups"}, {"frequency_cm-1": 46, "symmetry": "A (∥ b)", "relative_intensity": 0, "raman_active": true, "kinetic_energy": "O 76%", "motion": "bends Mo₂O₇ groups"}, {"frequency_cm-1": 69, "symmetry": "A (∥ b)", "relative_intensity": 0, "raman_active": true, "kinetic_energy": "Mo 58%, O 39%"}, {"frequency_cm-1": 73, "symmetry": "B (⊥ b)", "relative_intensity": 0, "raman_active": true, "kinetic_energy": "O 57%, Mo 42%", "motion": "turns Mo₂O₇ groups"}, {"frequency_cm-1": 79, "symmetry": "A (∥ b)", "relative_intensity": 0, "raman_active": true, "kinetic_energy": "O 59%, Mo 38%"}, {"frequency_cm-1": 83, "symmetry": "A (∥ b)", "relative_intensity": 0, "raman_active": true, "kinetic_energy": "Mo 48%, O 45%"}, {"frequency_cm-1": 87, "symmetry": "B (⊥ b)", "relative_intensity": 0, "raman_active": true, "kinetic_energy": "Mo 56%, O 43%", "motion": "shifts Mo₂O₇ groups"}, {"frequency_cm-1": 101, "symmetry": "B (⊥ b)", "relative_intensity": 2, "raman_active": true, "kinetic_energy": "O 62%, Mo 31%", "motion": "bends Mo₂O₇ groups"}, {"frequency_cm-1": 110, "symmetry": "A (∥ b)", "relative_intensity": 0, "raman_active": true, "kinetic_energy": "Mo 51%, O 47%"}, {"frequency_cm-1": 110, "symmetry": "B (⊥ b)", "relative_intensity": 2, "raman_active": true, "kinetic_energy": "O 86%"}, {"frequency_cm-1": 122, "symmetry": "A (∥ b)", "relative_intensity": 0, "raman_active": true, "kinetic_energy": "O 58%, Mo 25%, Mg 17%"}, {"frequency_cm-1": 122, "symmetry": "B (⊥ b)", "relative_intensity": 0, "raman_active": true, "kinetic_energy": "O 74%, Mo 22%", "motion": "bends Mo₂O₇ groups"}, {"frequency_cm-1": 141, "symmetry": "A (∥ b)", "relative_intensity": 0, "raman_active": true, "kinetic_energy": "O 74%, Mo 19%"}, {"frequency_cm-1": 150, "symmetry": "B (⊥ b)", "relative_intensity": 3, "raman_active": true, "kinetic_energy": "O 75%", "motion": "bends Mo₂O₇ groups"}, {"frequency_cm-1": 156, "symmetry": "A (∥ b)", "relative_intensity": 0, "raman_active": true, "kinetic_energy": "O 63%, Mg 28%"}, {"frequency_cm-1": 180, "symmetry": "A (∥ b)", "relative_intensity": 0, "raman_active": true, "kinetic_energy": "O 48%, Mg 26%, Mo 25%", "motion": "bends Mo₂O₇ groups"}, {"frequency_cm-1": 181, "symmetry": "B (⊥ b)", "relative_intensity": 20, "raman_active": true, "kinetic_energy": "Mg 60%, O 36%"}, {"frequency_cm-1": 195, "symmetry": "A (∥ b)", "relative_intensity": 1, "raman_active": true, "kinetic_energy": "O 75%, Mg 16%", "motion": "bends Mo₂O₇ groups"}, {"frequency_cm-1": 198, "symmetry": "A (∥ b)", "relative_intensity": 0, "raman_active": true, "kinetic_energy": "O 79%", "motion": "bends Mo₂O₇ groups"}, {"frequency_cm-1": 208, "symmetry": "B (⊥ b)", "relative_intensity": 2, "raman_active": true, "kinetic_energy": "O 75%, Mo 21%", "motion": "bends Mo₂O₇ groups"}, {"frequency_cm-1": 226, "symmetry": "B (⊥ b)", "relative_intensity": 1, "raman_active": true, "kinetic_energy": "O 86%", "motion": "bends Mo₂O₇ groups"}, {"frequency_cm-1": 238, "symmetry": "B (⊥ b)", "relative_intensity": 2, "raman_active": true, "kinetic_energy": "O 78%", "motion": "bends Mo₂O₇ groups"}, {"frequency_cm-1": 240, "symmetry": "A (∥ b)", "relative_intensity": 2, "raman_active": true, "kinetic_energy": "O 73%, Mo 17%", "motion": "bends Mo₂O₇ groups"}, {"frequency_cm-1": 273, "symmetry": "A (∥ b)", "relative_intensity": 0, "raman_active": true, "kinetic_energy": "O 88%", "motion": "bends Mo₂O₇ groups"}, {"frequency_cm-1": 290, "symmetry": "A (∥ b)", "relative_intensity": 5, "raman_active": true, "kinetic_energy": "O 49%, Mg 41%"}, {"frequency_cm-1": 291, "symmetry": "B (⊥ b)", "relative_intensity": 0, "raman_active": true, "kinetic_energy": "O 90%", "motion": "bends Mo₂O₇ groups"}, {"frequency_cm-1": 304, "symmetry": "A (∥ b)", "relative_intensity": 0, "raman_active": true, "kinetic_energy": "O 88%", "motion": "bends Mo₂O₇ groups"}, {"frequency_cm-1": 308, "symmetry": "B (⊥ b)", "relative_intensity": 4, "raman_active": true, "kinetic_energy": "O 77%, Mo 20%", "motion": "bends Mo₂O₇ groups"}, {"frequency_cm-1": 310, "symmetry": "A (∥ b)", "relative_intensity": 4, "raman_active": true, "kinetic_energy": "O 57%, Mg 25%, Mo 17%", "motion": "bends Mo₂O₇ groups"}, {"frequency_cm-1": 325, "symmetry": "A (∥ b)", "relative_intensity": 0, "raman_active": true, "kinetic_energy": "O 90%", "motion": "bends Mo₂O₇ groups"}, {"frequency_cm-1": 334, "symmetry": "B (⊥ b)", "relative_intensity": 3, "raman_active": true, "kinetic_energy": "O 77%", "motion": "bends Mo₂O₇ groups"}, {"frequency_cm-1": 339, "symmetry": "B (⊥ b)", "relative_intensity": 0, "raman_active": true, "kinetic_energy": "Mg 63%, O 29%", "motion": "stretches Mg–O"}, {"frequency_cm-1": 343, "symmetry": "B (⊥ b)", "relative_intensity": 3, "raman_active": true, "kinetic_energy": "O 89%", "motion": "bends Mo₂O₇ groups"}, {"frequency_cm-1": 354, "symmetry": "B (⊥ b)", "relative_intensity": 0, "raman_active": true, "kinetic_energy": "O 90%", "motion": "bends Mo₂O₇ groups"}, {"frequency_cm-1": 357, "symmetry": "A (∥ b)", "relative_intensity": 0, "raman_active": true, "kinetic_energy": "O 85%", "motion": "bends Mo₂O₇ groups"}, {"frequency_cm-1": 368, "symmetry": "A (∥ b)", "relative_intensity": 1, "raman_active": true, "kinetic_energy": "O 85%", "motion": "bends Mo₂O₇ groups"}, {"frequency_cm-1": 369, "symmetry": "B (⊥ b)", "relative_intensity": 0, "raman_active": true, "kinetic_energy": "O 88%", "motion": "bends Mo₂O₇ groups"}, {"frequency_cm-1": 391, "symmetry": "B (⊥ b)", "relative_intensity": 5, "raman_active": true, "kinetic_energy": "O 77%, Mo 15%", "motion": "bends Mo₂O₇ groups"}, {"frequency_cm-1": 397, "symmetry": "A (∥ b)", "relative_intensity": 2, "raman_active": true, "kinetic_energy": "O 88%", "motion": "bends Mo₂O₇ groups"}, {"frequency_cm-1": 421, "symmetry": "A (∥ b)", "relative_intensity": 0, "raman_active": true, "kinetic_energy": "Mg 65%, O 29%", "motion": "stretches Mg–O"}, {"frequency_cm-1": 428, "symmetry": "B (⊥ b)", "relative_intensity": 19, "raman_active": true, "kinetic_energy": "Mg 68%, O 26%", "motion": "stretches Mg–O"}, {"frequency_cm-1": 492, "symmetry": "B (⊥ b)", "relative_intensity": 3, "raman_active": true, "kinetic_energy": "O 67%, Mo 33%", "motion": "stretches Mo–O symmetrically"}, {"frequency_cm-1": 501, "symmetry": "A (∥ b)", "relative_intensity": 0, "raman_active": true, "kinetic_energy": "O 66%, Mo 34%", "motion": "stretches Mo–O symmetrically"}, {"frequency_cm-1": 753, "symmetry": "A (∥ b)", "relative_intensity": 0, "raman_active": true, "kinetic_energy": "O 84%, Mo 16%", "motion": "stretches Mo–O antisymmetrically"}, {"frequency_cm-1": 776, "symmetry": "B (⊥ b)", "relative_intensity": 100, "raman_active": true, "kinetic_energy": "O 85%", "motion": "stretches Mo–O antisymmetrically"}, {"frequency_cm-1": 843, "symmetry": "A (∥ b)", "relative_intensity": 56, "raman_active": true, "kinetic_energy": "O 84%, Mo 16%", "motion": "stretches Mo–O antisymmetrically"}, {"frequency_cm-1": 870, "symmetry": "B (⊥ b)", "relative_intensity": 11, "raman_active": true, "kinetic_energy": "O 84%, Mo 16%", "motion": "stretches Mo–O antisymmetrically"}, {"frequency_cm-1": 890, "symmetry": "A (∥ b)", "relative_intensity": 0, "raman_active": true, "kinetic_energy": "O 81%, Mo 19%", "motion": "stretches Mo–O antisymmetrically"}, {"frequency_cm-1": 902, "symmetry": "B (⊥ b)", "relative_intensity": 48, "raman_active": true, "kinetic_energy": "O 81%, Mo 19%", "motion": "stretches Mo–O antisymmetrically"}, {"frequency_cm-1": 924, "symmetry": "A (∥ b)", "relative_intensity": 1, "raman_active": true, "kinetic_energy": "O 83%, Mo 17%", "motion": "stretches Mo–O antisymmetrically"}, {"frequency_cm-1": 940, "symmetry": "B (⊥ b)", "relative_intensity": 4, "raman_active": true, "kinetic_energy": "O 83%, Mo 16%", "motion": "stretches Mo–O antisymmetrically"}, {"frequency_cm-1": 954, "symmetry": "A (∥ b)", "relative_intensity": 10, "raman_active": true, "kinetic_energy": "O 83%, Mo 17%", "motion": "stretches Mo–O antisymmetrically"}, {"frequency_cm-1": 954, "symmetry": "B (⊥ b)", "relative_intensity": 27, "raman_active": true, "kinetic_energy": "O 86%", "motion": "stretches Mo–O antisymmetrically"}, {"frequency_cm-1": 987, "symmetry": "B (⊥ b)", "relative_intensity": 0, "raman_active": true, "kinetic_energy": "O 94%", "motion": "stretches Mo–O"}, {"frequency_cm-1": 988, "symmetry": "A (∥ b)", "relative_intensity": 11, "raman_active": true, "kinetic_energy": "O 95%", "motion": "stretches Mo–O"}, {"frequency_cm-1": 1005, "symmetry": "A (∥ b)", "relative_intensity": 2, "raman_active": true, "kinetic_energy": "O 93%", "motion": "stretches Mo–O"}, {"frequency_cm-1": 1010, "symmetry": "B (⊥ b)", "relative_intensity": 0, "raman_active": true, "kinetic_energy": "O 90%", "motion": "stretches Mo–O"}]}}, "ground_state": {"method": "r²SCAN", "program": "dft", "energy_above_hull_meV_per_atom": 100, "magnetic_order": "none"}, "notes_on_the_results": {"notes": ["No line or strength counts as a value, since the structure is unstable.", "The Born charges, as means over directions and each element's atoms, are 2.76 for Mg, 3.83 for Mo and −1.49 for O. A line's dipole needn't follow from the mean Born charges, since their principal values run from 3.29 to 4.72 for Mo and from −4.59 to −0.43 for O.", "An imaginary frequency means that in r²SCAN the crystal would distort along that vibration. Moving the atoms along the vibration at 28i cm⁻¹ would lower the space group to P1.", "The remaining notes are on the crystal's structure and ground state.", "The crystal's relaxation moved far from the starting structure.", "Another structure of this formula, a measured one (COD 2106441) in space group P2_1/c, lies 94 meV per atom below the crystal."]}, "run_times": {"this_property": ["r²SCAN DFPT Γ-point phonons, permittivity and Born charges with their ground state (20 atoms, 30 k-points, further k-points of its own for the field's response): 55 s on 16 vCPUs (AMD EPYC)."]}}